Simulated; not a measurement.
{"material": "amorphous Sb₃₃Ge₇S₅₀Se₁₀", "nominal_atomic_percent": {"Ge": 7.0, "S": 50.0, "Sb": 33.0, "Se": 10.0}, "how_its_cells_were_made": "A learned potential (a NEP) cooled 6 melts of about 100 atoms (starting temperature 1200 K) at 0.7 K/ps, under 0.3 GPa, and another, PET-MAD, annealed them. VASP, in r²SCAN+rVV10 without spin, then relaxed each glass's atoms and volume at 0 K. The melts were cooled under a load, which was chosen to bring six trial glasses near their measured densities. So fast a quench leaves more disorder than a real glass has, and the composition may really crystallise or unmix.", "cell": "Number 6 of 6. One cell's values scatter about the glass's.", "atoms_in_the_cell": {"Ge": 7, "S": 51, "Sb": 34, "Se": 10}, "structure": {"method": "A learned potential's quench, last relaxed in r²SCAN+rVV10 by our DFT code.", "cubic_cell_side_angstrom": 14.234, "positions_angstrom": {"Ge": [[4.95, 10.83, 2.45], [14.09, 14.04, 0.25], [8.47, 11.22, 1.57], [3.48, 0.41, 6.26], [6.26, 10.39, 13.3], [5.34, 3.2, 12.5], [1.0, 13.9, 11.34]], "S": [[2.65, 12.65, 6.68], [0.24, 6.36, 3.1], [2.19, 5.0, 0.06], [13.22, 3.62, 13.8], [10.34, 3.52, 1.93], [0.37, 1.72, 10.37], [9.88, 8.54, 6.59], [9.14, 9.5, 2.85], [5.71, 0.26, 5.99], [2.77, 6.1, 5.77], [3.01, 2.02, 7.72], [5.56, 7.67, 7.18], [5.87, 6.64, 3.61], [12.4, 11.13, 4.74], [12.56, 8.85, 12.06], [8.23, 5.37, 6.81], [8.01, 0.87, 0.65], [12.34, 0.11, 13.04], [8.27, 13.92, 8.07], [2.86, 13.17, 10.05], [3.18, 6.05, 9.07], [2.48, 0.89, 4.33], [4.43, 9.91, 9.46], [6.04, 3.75, 8.56], [9.62, 7.4, 9.99], [0.96, 8.71, 9.91], [3.32, 12.17, 1.92], [12.02, 3.2, 7.38], [3.54, 7.9, 12.31], [13.71, 11.32, 8.13], [7.0, 8.85, 11.92], [12.72, 5.72, 10.49], [3.61, 2.85, 11.11], [0.49, 3.67, 5.33], [9.9, 4.14, 12.66], [2.05, 8.95, 0.97], [4.42, 9.92, 4.44], [7.39, 11.06, 6.38], [9.59, 2.87, 9.4], [12.77, 9.14, 1.87], [13.69, 0.18, 6.34], [8.26, 11.37, 13.64], [6.78, 12.14, 2.75], [3.35, 4.05, 3.27], [10.19, 10.86, 9.31], [7.09, 2.12, 11.67], [13.73, 6.68, 7.26], [10.41, 12.28, 1.88], [6.84, 3.39, 3.21], [5.07, 12.04, 12.47], [4.8, 2.51, 0.33]], "Sb": [[1.1, 13.16, 4.75], [10.06, 8.58, 12.1], [9.26, 13.01, 10.12], [6.74, 0.93, 2.76], [3.09, 7.99, 7.5], [10.25, 0.83, 1.72], [5.24, 7.76, 10.55], [4.99, 4.82, 4.96], [9.18, 3.81, 4.1], [6.14, 12.69, 7.67], [3.11, 11.06, 11.27], [1.78, 6.69, 11.03], [2.53, 7.41, 3.62], [11.87, 6.46, 12.73], [8.1, 2.95, 7.47], [1.01, 10.98, 1.95], [10.01, 11.47, 4.23], [8.73, 6.56, 3.66], [0.03, 4.3, 7.69], [12.72, 2.34, 5.19], [13.08, 8.36, 4.25], [10.61, 6.15, 7.06], [13.12, 12.2, 10.47], [12.87, 7.96, 9.4], [12.69, 2.23, 11.76], [6.51, 8.85, 5.24], [0.06, 7.48, 0.84], [4.41, 4.84, 1.16], [8.13, 4.26, 10.85], [12.0, 12.51, 6.98], [8.38, 4.27, 0.39], [8.51, 9.18, 8.57], [4.88, 1.69, 9.35], [0.82, 3.16, 1.13]], "Se": [[0.41, 11.82, 13.81], [9.0, 6.72, 1.1], [11.59, 14.11, 9.54], [13.46, 0.1, 2.48], [9.03, 0.53, 4.07], [6.04, 5.43, 12.73], [11.36, 5.8, 4.57], [5.64, 9.11, 0.97], [1.24, 9.35, 4.78], [1.76, 1.13, 14.01]]}}, "density": {"method": "The volume that VASP's r²SCAN+rVV10 gave after the learned potential's quench.", "known_error": "It was about 4% under the measured density in 32 chalcogenide glasses and films.", "g_per_cm3": 4.07}, "thermal_conductivity": {"method": "Calculated by the harmonic theory of Allen and Feldman, in r²SCAN+rVV10 without spin, by our plane-wave PAW DFT code. That relaxed the cell's atoms again at its volume, to 0.003 eV/Å, and found its force constants by perturbation theory, at 300 eV and Γ. They were interpolated to 4×4×4 wavevectors, with the long-ranged forces of the Born charges. A mode's diffusivity sums its couplings to the others by the heat flux, and we gave that sum's delta function a Gaussian's standard deviation of 0.45 meV, which is four spacings of the lower half of the modes. The modes have Bose–Einstein statistics, and the structure is frozen at every temperature. Anharmonicity, the long free paths of sound waves, any electrons' heat and a film's interfaces are left out.", "known_error": "It usually reads low, and it failed its check on changes. For about 35 chalcogenide glasses and films at room temperature, it gave a median of about 0.75 of the measured value, and 0.6 to 1.15 for eight in ten. Most bulk selenides read about 0.7, as did Ge₂Sb₂Te₅, the best-measured film, while one laboratory's films and two Te-rich glasses mostly read high. It followed the changes among bulk Ge–Ga–Se glasses, but among like tellurides it did worse than assuming none. Other temperatures are unchecked, and many such glasses soften or crystallise below 600 K.", "at_300_k_w_per_m_k": 0.192, "along_x_y_and_z_at_300_k_w_per_m_k": [0.195, 0.174, 0.206], "by_temperature_w_per_m_k": {"100 K": 0.158, "150 K": 0.175, "200 K": 0.184, "250 K": 0.189, "300 K": 0.192, "400 K": 0.195, "500 K": 0.196, "600 K": 0.197}}, "dielectric_response": {"method": "Perturbation theory in r²SCAN+rVV10 by our DFT code, on one shifted k-point, with the ions' part from the harmonic modes at Γ. One soft mode can dominate that part in a cell.", "known_error": "These weren't checked against measurements, and defect levels in a quenched cell's gap can inflate them. In 99 chalcogenide cells the electronic constant was a median 6% above that of a method in VASP, and the static one 9%. In this cell, the program warned that the k-points may be too few for this response.", "electronic_dielectric_constant": 8.4, "static_dielectric_constant": 23.6, "mean_born_charges_e": {"Ge": 2.63, "S": -2.03, "Sb": 3.02, "Se": -1.77}}, "run_times": ["r²SCAN+rVV10 relaxation, perturbation theory with a field and Allen–Feldman sums in our DFT code (102 atoms): 808 s on 16 vCPUs (AMD EPYC)."]}